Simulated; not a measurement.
{"formula": "TeO2", "space_group": "C2/c", "property": "band gap", "method": {"name": "HSE06, without phonons or spin–orbit coupling, but for the values that name the coupling", "program": "dft", "known_error": "In our tests on 150 semiconductors to which it gave 1 to 4 eV, HSE06 missed the measured gap by 0.3 eV on average, and was up to about 1 eV too narrow in ionic ones."}, "notes": ["HSE06's band edges were sought on its k-mesh, at points where the ground state's bands lie at or near their edges, and where its own levels pointed to a narrower gap. So a place that symmetry doesn't fix is usually taken from those bands, and is only rough.", "The change that spin–orbit coupling makes to the gap is from HSE06 made self-consistent with it.", "Coordinates of k are in the reciprocal axes of the conventional cell."], "values": {"band_gap_eV": 3.77, "gap_type": "indirect", "valence_top_at": "Γ", "conduction_bottom_at": "near k = (0.61, 0.02, 0.1)", "least_direct_gap_eV": 4.79, "least_direct_gap_at": "near k = (0.41, 0.2, 0.07)", "band_gap_with_spin_orbit_eV": 3.72, "least_direct_gap_with_spin_orbit_eV": 4.75}, "measured": ["Measured on TeO2 (P41212): optical gap 3.5 eV.", "Measured on TeO2 (α, P41212): optical gap 3.75 eV.", "Measured on TeO2 (alpha-TeO2 (paratellurite), P41212): smallest direct gap 3.79 eV (powder, diffuse reflectance spectroscopy)."], "structure": {"cell": {"a": 7.236, "b": 4.925, "c": 5.256, "beta": 101}, "sites": [["Te", "4e", 0, 0.1785, 0.25], ["O", "8f", 0.1559, 0.0791, 0.6155]], "relaxed_in": "r²SCAN+rVV10", "starting_structure": "a calculated one from the Alexandria database"}, "ground_state": {"method": "r²SCAN+rVV10", "program": "dft", "energy_above_hull_meV_per_atom": 11, "band_gap_eV": 3.02, "band_gap_with_spin_orbit_eV": 2.97, "magnetic_order": "none"}, "notes_on_the_results": {"notes": ["The remaining notes are on the crystal's structure and ground state.", "The crystal lies 11 meV per atom above another structure of this formula, a measured one (COD 1530871) in space group P4_32_12, whose strongest bonds, judged by their lengths, form a three-dimensional network."]}, "run_times": {"this_property": ["HSE06 single point with band energies, 2 runs (6 atoms): 9 s (48 k-points, bands at 2 k-points) and 10 s (75 k-points, bands at 5 k-points) on 16 vCPUs (AMD EPYC).", "HSE06+SOC single point with band energies (6 atoms, 48 k-points, bands at 2 k-points): 23 s on 16 vCPUs (AMD EPYC).", "Together these used 11 vCPU-minutes."]}}